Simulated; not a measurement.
{"formula": "Rb2PtF6", "space_group": "P-3m1", "property": "lattice thermal conductivity", "of": {"temperature_K": 300}, "method": {"name": "the phonons' Boltzmann equation with three-phonon, four-phonon and isotope scattering, and wave-like tunnelling between branches, on forces from r²SCAN", "program": "The DFT code, phono3py 4.13 and FourPhonon 1.3, with our own scripts for the force constants", "known_error": "In our test of r²SCAN near 300 K on 7 crystals with such strongly damped phonons, it was typically a factor of 1.4 from the measured value, and mostly too low."}, "notes": ["The crystal is taken as perfectly ordered, and any mixing of its elements on one kind of site, as in a solid solution, would usually lower the conductivity, and greatly if their masses differ widely.", "The conductivity is a mean over directions, for the perfect lattice as it is at 0 K, whether or not that survives to this temperature.", "The force constants were fitted to the forces in 100 randomly displaced supercells, with Born charges found by perturbation theory with r²SCAN.", "The strongest bonds set the cubic forces' share, which says little of a loosely held atom.", "The carriers' medians are weighted by the heat that each mode carries, and that of the free path needn't be the product of the other two. These medians follow whichever modes still carry the heat, so more scattering can raise them.", "Branches are counted from the lowest at each wavevector.", "The phonons' mesh has 1,053 wavevectors, and a listed mode's share of the heat is that of all its equivalent wavevectors together. The modes nearest Γ also stand for the longer waves that the mesh misses, so their shares, and those of the lowest frequencies, depend on the mesh. The four-phonon rates are sampled at random, so the lifetime and share of a mode that is scattered mostly that way can be far off.", "Tunnelling between branches is in the conductivity, and is left out of the shares of the heat and of the medians.", "Wavevectors q are in the reciprocal axes of the conventional cell.", "The values leave out spin–orbit coupling.", "The remaining notes are on the crystal's structure and ground state.", "In our tests on compounds of Rh, Ir, Pd, Pt or Au with oxygen or a halogen, the gap in r²SCAN was typically 30 to 50% narrower than HSE06's, which may itself be too wide.", "With spin–orbit coupling a gap in r²SCAN is usually too narrow, so it needn't be nearer the real one than the gap without."], "caution": "Some of these results are doubtful; see the notes after them.", "values": {"conductivity_W_per_m_K": 0.98, "conductivity_by_axis_W_per_m_K": {"a": 1.0, "b": 1.0, "c": 0.86}, "isotopically_pure_conductivity_W_per_m_K": 0.98, "conductivity_in_100_nm_grains_W_per_m_K": 0.89, "conductivity_by_axis_within_one_100_nm_grain_W_per_m_K": {"a": 0.94, "b": 0.94, "c": 0.8}, "frequency_below_which_heat_is_carried_in_100_nm_grains_cm-1": {"50%": 45, "90%": 200}, "percent_of_heat_by_the_lowest_three_branches_in_100_nm_grains": 76, "lattice_thermal_diffusivity_mm2_per_s": 0.45, "isochoric_heat_capacity_MJ_per_m3_K": 2.2, "heat_carriers": {"median_free_path_nm": 6.8, "median_speed_km_per_s": 1.5, "median_lifetime_ps": 4.3, "percent_of_heat_capacity_that_carries_half_the_heat": 2.1}, "frequency_below_which_heat_is_carried_cm-1": {"50%": 45, "90%": 119}, "percent_of_heat_by_frequency_cm-1": {"0 to 25": 20, "25 to 50": 43, "50 to 75": 18, "75 to 100": 7, "100 to 125": 1, "125 to 150": 0, "150 to 175": 0, "175 to 200": 1, "200 to 225": 2, "225 to 250": 3, "over 250": 4}, "percent_of_heat_by_branch": {"1": 19, "2": 30, "3": 30, "4": 1, "5": 3, "6": 3, "7 to 27": 13}, "modes_that_carry_the_most_heat": [{"branch": 3, "at": "q = (1/9, 0, 0)", "equivalent_wavevectors": 6, "frequency_cm-1": 23, "speed_km_per_s": 3.1, "lifetime_ps": 14, "percent_of_heat": 5.3}, {"branch": 3, "at": "q = (0, 1/9, 1/13)", "equivalent_wavevectors": 6, "frequency_cm-1": 28, "speed_km_per_s": 3.0, "lifetime_ps": 8.5, "percent_of_heat": 2.4}, {"branch": 2, "at": "q = (1/9, 0, 0)", "equivalent_wavevectors": 6, "frequency_cm-1": 13, "speed_km_per_s": 1.8, "lifetime_ps": 16, "percent_of_heat": 1.9}, {"branch": 3, "at": "q = (1/9, 1/9, 1/13)", "equivalent_wavevectors": 12, "frequency_cm-1": 41, "speed_km_per_s": 2.8, "lifetime_ps": 4.8, "percent_of_heat": 1.8}, {"branch": 3, "at": "q = (1/9, 1/9, 0)", "equivalent_wavevectors": 6, "frequency_cm-1": 39, "speed_km_per_s": 2.9, "lifetime_ps": 7.3, "percent_of_heat": 1.6}, {"branch": 3, "at": "q = (1/9, 0, 1/13)", "equivalent_wavevectors": 6, "frequency_cm-1": 26, "speed_km_per_s": 2.8, "lifetime_ps": 6.6, "percent_of_heat": 1.6}, {"branch": 3, "at": "q = (0, 0, 1/13)", "equivalent_wavevectors": 2, "frequency_cm-1": 15, "speed_km_per_s": 2.7, "lifetime_ps": 21, "percent_of_heat": 1.4}, {"branch": 3, "at": "q = (2/9, 1/9, 0)", "equivalent_wavevectors": 12, "frequency_cm-1": 56, "speed_km_per_s": 2.4, "lifetime_ps": 5.4, "percent_of_heat": 1.4}], "heat_capacity_weighted_anharmonic_linewidth_percent_of_frequency": 5.0, "that_linewidth_without_four_phonon_scattering_percent": 2.1, "cubic_forces_at_classical_thermal_displacements_percent_of_harmonic": 19, "four_phonon_percent_of_heat_carrying_phonons_scattering": 25, "tunnelling_percent_of_conductivity": 14}, "structure": {"cell": {"a": 5.95, "c": 4.769}, "sites": [["Rb", "2d", "1/3", "2/3", 0.2891], ["Pt", "1a", 0, 0, 0], ["F", "6i", 0.1589, 0.8411, 0.7785]], "relaxed_in": "r²SCAN", "starting_structure": "a calculated one from the Materials Project"}, "ground_state": {"method": "r²SCAN", "program": "dft", "energy_above_hull_meV_per_atom": 0, "magnetic_order": "none"}, "notes_on_the_results": {"notes": ["The conductivity would be 75% higher without four-phonon scattering, and unchanged in the relaxation-time approximation. The rise without four-phonon scattering is more than those collisions' share suggests, partly since it rests on modes with little other scattering, which are sampled coarsely.", "Our own correction for the longest sound waves, which phono3py's mesh samples poorly, gives 7% of the conductivity.", "The grains' walls are taken to scatter every phonon. The conductivity in grains includes 0.14 W/(m K) of tunnelling, which was calculated again with the walls' scattering added to the modes' widths. The values by axis within one grain include tunnelling.", "Tunnelling isn't calculated again for the mean values without four-phonon scattering and with one isotope of each element, but is held at 0.14 W/(m K).", "By the fitted force constants, the lowest optical mode at Γ is 76 cm⁻¹, moving the atoms mostly along c, with 100% of its kinetic energy on Rb; and the lowest mode of the waves that double the cell, at M, is 41 cm⁻¹, moving the atoms mostly along c, with 59% of its kinetic energy on Pt and 32% on F. A mode can be low because its atoms are heavy, so these shares needn't show which atom is held most loosely.", "At 300 K its phonons are strongly damped. Heat then also shifts their frequencies, which is left out, and can change the value by a third or more.", "A separate calculation of its harmonic spectrum, by frozen waves, found no imaginary mode at its own wavevectors."]}, "run_times": {"this_property": ["Drawing of randomly displaced supercells: 1 s on 4 vCPUs (Intel Xeon).", "r²SCAN single point, 102 runs: from 8 s (27 atoms, 2×2×2 k-mesh) to 28 s (45 atoms, 2×2×2 k-mesh) on 4 vCPUs (AMD EPYC), summing to 27 min.", "r²SCAN single point, 2 runs (45 atoms, 9 k-points): 9 s each on 16 vCPUs (AMD EPYC).", "r²SCAN DFPT permittivity and Born charges with their ground state (9 atoms, 80 k-points, further k-points of its own for the field's response): 15 s on 4 vCPUs (AMD EPYC).", "phono3py and FourPhonon, phonon Boltzmann transport with three-phonon scattering and randomly sampled four-phonon processes, after a fit of force constants to given forces (9 atoms, 1,053 three-phonon q-points): 3.1 min on 16 vCPUs (Intel Xeon).", "Together these used 2.7 vCPU-hours."]}}